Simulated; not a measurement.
{"formula": "Cd2P3Cl", "space_group": "C2/c", "property": "lattice thermal conductivity", "of": {"temperature_K": 300}, "method": {"name": "the phonons' Boltzmann equation with three-phonon, four-phonon and isotope scattering, and wave-like tunnelling between branches, on forces from r²SCAN", "program": "The DFT code, phono3py 4.13 and FourPhonon 1.3, with our own scripts for the force constants", "known_error": "In our test of r²SCAN near 300 K on 44 crystals that are bonded in three dimensions, it lay typically 13% above single crystals' measured values and 50% above polycrystals', and one in ten was off by a factor of 2."}, "notes": ["The crystal is taken as perfectly ordered, and any mixing of its elements on one kind of site, as in a solid solution, would usually lower the conductivity, and greatly if their masses differ widely.", "The conductivity is a mean over directions, for the perfect lattice as it is at 0 K, whether or not that survives to this temperature.", "The force constants were fitted to the forces in 118 randomly displaced supercells, with Born charges found by perturbation theory with r²SCAN.", "The strongest bonds set the cubic forces' share, which says little of a loosely held atom.", "The carriers' medians are weighted by the heat that each mode carries, and that of the free path needn't be the product of the other two. These medians follow whichever modes still carry the heat, so more scattering can raise them.", "Branches are counted from the lowest at each wavevector.", "The phonons' mesh has 686 wavevectors, and a listed mode's share of the heat is that of all its equivalent wavevectors together. The modes nearest Γ also stand for the longer waves that the mesh misses, so their shares, and those of the lowest frequencies, depend on the mesh. The four-phonon rates are sampled at random, so the lifetime and share of a mode that is scattered mostly that way can be far off.", "Tunnelling between branches is in the conductivity, and is left out of the shares of the heat and of the medians.", "Wavevectors q are in the reciprocal axes of the conventional cell.", "The remaining notes are on the crystal's structure and ground state.", "The gap in r²SCAN is typically 20 to 30% too narrow, by our tests."], "values": {"conductivity_W_per_m_K": 1.9, "conductivity_by_axis_W_per_m_K": {"a": 2.0, "b": 1.3, "c": 2.4}, "principal_conductivities_W_per_m_K": [1.3, 1.7, 2.6], "isotopically_pure_conductivity_W_per_m_K": 1.9, "conductivity_in_100_nm_grains_W_per_m_K": 1.3, "conductivity_by_axis_within_one_100_nm_grain_W_per_m_K": {"a": 1.4, "b": 0.96, "c": 1.6}, "frequency_below_which_heat_is_carried_in_100_nm_grains_cm-1": {"50%": 47, "90%": 231}, "percent_of_heat_by_the_lowest_three_branches_in_100_nm_grains": 51, "lattice_thermal_diffusivity_mm2_per_s": 1.1, "isochoric_heat_capacity_MJ_per_m3_K": 1.64, "heat_carriers": {"median_free_path_nm": 31, "median_speed_km_per_s": 1.9, "median_lifetime_ps": 14, "percent_of_heat_capacity_that_carries_half_the_heat": 0.63}, "frequency_below_which_heat_is_carried_cm-1": {"50%": 34, "90%": 156}, "percent_of_heat_by_frequency_cm-1": {"0 to 50": 67, "50 to 100": 15, "100 to 150": 8, "150 to 200": 2, "200 to 250": 3, "250 to 300": 3, "over 300": 3}, "percent_of_heat_by_branch": {"1": 30, "2": 23, "3": 12, "4": 6, "5": 1, "6": 1, "7 to 36": 26}, "modes_that_carry_the_most_heat": [{"branch": 1, "at": "q = (1/7, 0, 0)", "equivalent_wavevectors": 2, "frequency_cm-1": 13, "speed_km_per_s": 2.2, "lifetime_ps": 170, "percent_of_heat": 4.0}, {"branch": 3, "at": "q = (0, 0, 1/7)", "equivalent_wavevectors": 2, "frequency_cm-1": 28, "speed_km_per_s": 4.1, "lifetime_ps": 40, "percent_of_heat": 3.5}, {"branch": 1, "at": "q = (0, 0, 1/7)", "equivalent_wavevectors": 2, "frequency_cm-1": 14, "speed_km_per_s": 2.1, "lifetime_ps": 140, "percent_of_heat": 3.2}, {"branch": 1, "at": "q = (1/7, 1/7, −1/7)", "equivalent_wavevectors": 4, "frequency_cm-1": 21, "speed_km_per_s": 2.4, "lifetime_ps": 68, "percent_of_heat": 3.0}, {"branch": 1, "at": "q = (1/7, 1/7, 0)", "equivalent_wavevectors": 4, "frequency_cm-1": 16, "speed_km_per_s": 1.9, "lifetime_ps": 100, "percent_of_heat": 2.7}, {"branch": 1, "at": "q = (0, 1/7, 0)", "equivalent_wavevectors": 2, "frequency_cm-1": 12, "speed_km_per_s": 2.2, "lifetime_ps": 120, "percent_of_heat": 2.4}, {"branch": 2, "at": "q = (0, 0, 1/7)", "equivalent_wavevectors": 2, "frequency_cm-1": 16, "speed_km_per_s": 2.5, "lifetime_ps": 74, "percent_of_heat": 2.4}, {"branch": 2, "at": "q = (0, 1/7, 1/7)", "equivalent_wavevectors": 4, "frequency_cm-1": 20, "speed_km_per_s": 2.2, "lifetime_ps": 55, "percent_of_heat": 2.3}], "heat_capacity_weighted_anharmonic_linewidth_percent_of_frequency": 3.1, "cubic_forces_at_classical_thermal_displacements_percent_of_harmonic": 17, "four_phonon_percent_of_heat_carrying_phonons_scattering": 22, "tunnelling_percent_of_conductivity": 6}, "structure": {"cell": {"a": 8.027, "b": 9.055, "c": 7.6, "beta": 100.58}, "sites": [["Cd", "8f", 0.2433, 0.1514, 0.2868], ["P", "4e", 0, 0.8038, 0.25], ["P", "8f", 0.1159, 0.0463, 0.9653], ["Cl", "4e", 0, 0.3636, 0.25]], "relaxed_in": "r²SCAN", "starting_structure": "a calculated one from the Materials Project"}, "ground_state": {"method": "r²SCAN", "program": "dft", "energy_above_hull_meV_per_atom": 2, "magnetic_order": "none"}, "notes_on_the_results": {"notes": ["The direction of the lowest principal value lies along b.", "The conductivity would be 40% higher without four-phonon scattering, and unchanged in the relaxation-time approximation.", "Our own correction for the longest sound waves, which phono3py's mesh samples poorly, gives 15% of the conductivity.", "The grains' walls are taken to scatter every phonon. The conductivity in grains includes 0.11 W/(m K) of tunnelling, which was calculated again with the walls' scattering added to the modes' widths. The values by axis within one grain include tunnelling.", "Tunnelling isn't calculated again for the mean values without four-phonon scattering and with one isotope of each element, but is held at 0.11 W/(m K).", "By the fitted force constants, the lowest optical mode at Γ is 39 cm⁻¹, with 92% of its kinetic energy on Cd; and the lowest mode of the waves that double the cell, at the zone-boundary point q = (1, 0, 0), is 27 cm⁻¹, with 89% of its kinetic energy on Cd. Under 40 cm⁻¹ the fit can be off by tens of cm⁻¹, and can hide a weak instability. A mode can be low because its atoms are heavy, so these shares needn't show which atom is held most loosely.", "A separate calculation of its harmonic spectrum, by frozen waves, found no imaginary mode at its own wavevectors."]}, "run_times": {"this_property": ["Drawing of randomly displaced supercells: 2 s on 4 vCPUs (AMD EPYC).", "r²SCAN single point, 102 runs: from 8 s (36 atoms, 12 k-points) to 26 s (48 atoms, 12 k-points) on 16 vCPUs, summing to 25 min.", "r²SCAN single point, 20 runs: from 17 s (36 atoms, 2×2×2 k-mesh) to 32 s (36 atoms, 9 k-points) on 4 vCPUs (AMD EPYC), summing to 8.5 min.", "r²SCAN DFPT permittivity and Born charges with their ground state (12 atoms, 60 k-points, further k-points of its own for the field's response): 44 s on 16 vCPUs (AMD EPYC).", "phono3py and FourPhonon, phonon Boltzmann transport with three-phonon scattering and randomly sampled four-phonon processes, after a fit of force constants to given forces (12 atoms, 686 three-phonon q-points): 5.9 min on 16 vCPUs (Intel Xeon).", "Together these used 9.1 vCPU-hours."]}}